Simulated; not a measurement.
{"formula": "PdAu2Zn2", "space_group": "R-3m", "property": "electron–phonon coupling and superconductivity", "method": {"name": "Harmonic phonons and their coupling to the electrons by linear response in r²SCAN, without spin–orbit coupling, and then the isotropic Eliashberg equations, with an assumed μ* of 0.13, the conventional value (arXiv:cond-mat/9604124), which we take at the phonons' root mean square energy", "program": "dft", "known_error": "In our tests on 39 superconductors it gave 0.3 to 5.5 times the measured transition temperature, and typically 1.3 times, on 20 its λ was typically 1.5 times the value inferred from experiment, and a few metals that hardly superconduct, or don't, got transitions of up to 12 K."}, "notes": ["The mesh of phonons stands for a supercell 11 Å wide. The electrons' smearing of 0.4 eV, with which the phonons were calculated, can hide a weak charge-density wave. For the sums over the Fermi surface, the phonons and their coupling were interpolated onto a much denser mesh.", "Spin–orbit coupling is left out, which may matter with Au.", "A transition temperature of zero means that none was found down to 0.1 K."], "caution": "Some of these results are doubtful; see the notes after them.", "structure": {"cell": {"a": 4.317, "c": 14.356}, "sites": [["Pd", "3a", 0, 0, 0], ["Au", "6c", 0, 0, 0.2126], ["Zn", "6c", 0, 0, 0.3977]], "relaxed_in": "r²SCAN", "starting_structure": "a calculated one from the Alexandria database"}, "values": {"electron_phonon_coupling_lambda": 0.31, "lambda_by_the_element_that_moves": {"Pd": 0.05, "Au": 0.18, "Zn": 0.08}, "three_lowest_branches_share_of_lambda_percent": 56, "most_strongly_coupled_share_of_the_zone_that_gives_half_of_lambda_percent": 38, "superconducting_temperature_K": 0.0, "superconducting_temperature_at_other_mu_star_K": {"0.10": 0, "0.16": 0}, "superconducting_temperature_anisotropic_K": 0.0, "sommerfeld_coefficient_with_phonon_enhancement_mJ_per_K2_per_mol_of_formula_units": 3.1, "states_of_both_spins_at_fermi_level_per_eV_per_atom": 0.2, "plasma_energy_eV": 6.9, "root_mean_square_fermi_speed_1e6_m_per_s": 1.19, "coupling_weighted_logarithmic_mean_phonon_energy_meV": 6.5, "coupling_weighted_root_mean_square_phonon_energy_meV": 11, "lambda_times_mean_square_phonon_energy_meV2": 35, "phonon_energy_below_which_half_of_lambda_lies_meV": 6.4, "highest_phonon_energy_meV": 25}, "ground_state": {"method": "r²SCAN", "program": "dft", "energy_above_hull_meV_per_atom": 17, "magnetic_order": "none"}, "notes_on_the_results": {"notes": ["The density of states is averaged over much less than 0.1 eV, and a mean over that range differs from it.", "With an eighth of the points on the mesh for the Fermi surface, λ comes out within 1%. The density of states on the mesh for the Fermi surface is 3% below the converged one, so λ is probably about as much too low. The figure that is given for the states at the Fermi level is the converged one, and not the mesh's. The phonons' own mesh wasn't refined. At q = (0, 0, 1.5) and q = (0.5, 0, 0.5) in the reciprocal axes of the cell that is given, where a distortion would double the primitive cell, the phonons are merely interpolated, so an instability there could be missed.", "The remaining notes are on the crystal's structure and ground state.", "Another structure of this formula, one from our own calculations in space group I4/mmm, lies 16 meV per atom below the crystal."]}, "run_times": {"this_property": ["r²SCAN single point, 2 runs (5 atoms): 5 s (128 k-points) and 16 s (1,372 k-points) on 4 vCPUs (Intel Xeon).", "r²SCAN relaxation (5 atoms, 675 k-points, 5 steps): 15 s on 4 vCPUs (Intel Xeon).", "r²SCAN DFPT electron–phonon coupling with its ground state, Boltzmann resistivity and Eliashberg equations (5 atoms, 432 k-points, 16-point q-mesh, 8,192-point fine k- and q-mesh): 11 min on 60 vCPUs (Intel Xeon).", "Together these used 12 vCPU-hours."]}}